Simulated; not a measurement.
{"reaction": "Y(EtCp)3 + NH3 → Y(EtCp)2(NH2) + EtCpH", "what": "Exchange of EtCp in tris(ethylcyclopentadienyl)yttrium with NH3, in the gas", "ligands": {"EtCp": "ethylcyclopentadienyl", "NH2": "amido"}, "about": "Each species is calculated as one uncharged molecule in vacuum, in its lowest form found, whatever its form in a real solid, liquid or vapour. Molecules are chosen to fill series, and some have never been made.", "series": ["Exchange of X in YX3 with NH3, in the gas", "Exchange of EtCp in Y(EtCp)3 with a co-reactant, in the gas"], "method": {"program": "The DFT code, in Gaussian basis sets, with all electrons and scalar relativity (X2C).", "structures": "Shapes, conformers and spins were searched with the learned potential OrbMol-v2. The lowest few of each spin were then relaxed in PBE0-D3(BJ), which also gave the harmonic vibrations. That used x2c-TZVPPall on C and H, and the energies' basis on other atoms.", "energies": "Single points on those structures, each with a search for lower electronic states, in x2c-TZVPPall (quadruple zeta from K on) with added diffuse functions, and with no counterpoise correction. Open shells are unrestricted, and so is a singlet where that lowers it. Each species has the spin that is lowest in ωB97M-V, which is the main method. ωB97M(2) is a double hybrid.", "thermal_terms": "An ideal gas at 1 bar, of rigid rotors with PBE0-D3(BJ)'s unscaled harmonic vibrations. The entropy of modes under about 100 cm⁻¹ is damped by Grimme's formula. Only one conformer counts, so entropies and free energies of floppy molecules are rough. All the methods share these terms, and the spin–orbit shift.", "charges_and_bond_orders": "Intrinsic charges and spin populations come from the DFT code's own form of intrinsic atomic orbitals, and bond orders are Wiberg–Mayer indices in similar orbitals.", "spin_orbit_coupling": "Its shift is that of self-consistent two-component PBE0, in a triple-zeta basis with spin–orbit core potentials on heavy atoms. A light degenerate radical has its first-order lowering instead, and a free F, Cl or Br atom has its hydride's shift plus that lowering (an atom's from the DFT code's built-in PBE atom)."}, "check_against_measurements": "This reaction counts as unchecked, as the check had too few cases like it. On 30 measured exchange enthalpies (nearly all the mean, per ligand, of replacing all of a centre's halides, methyls or hydrides with HF or water), ωB97M-V is off by a mean of 5 kJ/mol (11%), and passes the marks that were set beforehand.", "check_of_the_search": "Of 139 random reactions that were searched again, with 2.5 times the effort and other random starts, 0 of 263 species and 2 of 32 saddles came out over 4 kJ/mol lower. The largest fall in a barrier was 41 kJ/mol (13%). The reaction enthalpies moved by a mean of 0.1 kJ/mol (0.04%). That leaves out 1 whose repeat hadn't ended.", "products_less_reactants": {"enthalpy_at_298_K_kJ_per_mol": {"ωB97M-V": 89.2, "PBE0-D3(BJ)": 85.3, "r²SCAN-D4": 79.0, "ωB97M(2)": 90.7}, "agreement": "The 4 values agree on its sign. They span 12 kJ/mol, or 13% of ωB97M-V's.", "its_parts_kJ_per_mol": {"ωB97M-V electronic energy": 95.3, "spin–orbit shift": 0.0, "PBE0-D3(BJ) zero-point energy": -3.3, "heating to 298 K": -2.9}, "PBE0-D3(BJ)_entropy_at_298_K_J_per_mol_K": 57, "ωB97M-V_Gibbs_energy_at_1_bar_kJ_per_mol": {"298 K": 72, "500 K": 60, "700 K": 47}, "D3(BJ)_dispersion's_part_of_PBE0's_value_kJ_per_mol": 28.6}, "barrier": {"path": "One step, in the reactant's spin, in which one molecule of the co-reactant binds to the centre, and passes a hydrogen to the leaving ligand's donor atom. No other mechanism was searched, and one may be faster. Any complex of the two reactants isn't calculated here. Where a Lewis acid meets a base such as NH3 or H2O, the barrier from their complex can be higher by 100 kJ/mol or more.", "search": "It's the lowest found in 48 tries with the learned potential OrbMol-v2, refined in PBE0-D3(BJ). Only the potential's own saddle, which lies close by, was followed downhill to both sides.", "check_against_measurements": "This kind of step is unchecked, as the check had no such case. A check on 9 measured activation energies (of β-hydride elimination from alkyls of B, Al and Ga, and of the decay of SiH4, Si2H6 and GeH4) missed its marks, as only 5 gave a saddle in PBE0. With ωB97M-V added for such saddles, 9 of the same cases give one, and ωB97M-V is off by a mean of 10 kJ/mol (6.3%), and most on Si2H6, whose saddle lies under its products. Its changes between like molecules are 83% off, and too few are clear for a verdict.", "notes": ["In enthalpy the saddle lies below the separate products, so parting those takes more than this barrier."], "from_the_separate_reactants_to_the_saddle_without_tunnelling": {"enthalpy_at_298_K_kJ_per_mol": {"ωB97M-V": 61.1, "PBE0-D3(BJ)": 47.5, "r²SCAN-D4": 38.2, "ωB97M(2)": 64.8}, "agreement": "The 4 values agree on its sign. They span 27 kJ/mol, or 44% of ωB97M-V's.", "its_parts_kJ_per_mol": {"ωB97M-V electronic energy": 73.5, "spin–orbit shift": 0.0, "PBE0-D3(BJ) zero-point energy": -7.8, "heating to 298 K": -4.6}, "PBE0-D3(BJ)_entropy_at_298_K_J_per_mol_K": -158, "ωB97M-V_Gibbs_energy_at_1_bar_kJ_per_mol": {"298 K": 108, "500 K": 141, "700 K": 173}, "D3(BJ)_dispersion's_part_of_PBE0's_value_kJ_per_mol": -14.1}, "saddle_in_PBE0-D3(BJ)": {"imaginary_wavenumber_cm⁻¹": 737, "breaking": [{"bond": "N–H", "length_Å": 1.561, "order": 0.28}, {"bond": "Y–C", "length_Å": 3.658, "order": 0.0}], "forming": [{"bond": "C–H", "length_Å": 1.262, "order": 0.54}, {"bond": "Y–N", "length_Å": 2.268, "order": 0.66}], "moving_hydrogen's_intrinsic_charge_e": 0.25, "centre's_intrinsic_charge_e": 1.24, "atoms_Å": "Y 0.000 0.000 0.000; C 0.608 0.827 -2.448; C -0.277 -0.259 -2.634; C -1.620 -0.218 -3.297; C -2.464 0.995 -2.937; C 0.394 -1.417 -2.183; C 1.678 -1.049 -1.729; C 1.810 0.342 -1.895; H 0.404 1.855 -2.710; H -2.164 -1.134 -3.052; H -1.478 -0.240 -4.383; H -3.414 0.988 -3.475; H -2.690 1.017 -1.868; H -1.951 1.925 -3.189; H -0.008 -2.419 -2.206; H 2.424 -1.717 -1.325; H 2.673 0.936 -1.633; C -1.386 -2.176 0.535; C -0.864 -1.783 1.788; C 0.093 -2.556 2.642; C 1.140 -3.338 1.866; C -1.478 -0.560 2.128; C -2.386 -0.211 1.106; C -2.331 -1.212 0.120; H -1.132 -3.078 -0.001; H 0.584 -1.869 3.338; H -0.480 -3.249 3.269; H 1.799 -3.887 2.541; H 0.678 -4.064 1.195; H 1.757 -2.667 1.264; H -1.278 0.011 3.023; H -3.016 0.667 1.088; H -2.915 -1.248 -0.787; C 1.433 3.047 1.431; C 0.381 2.988 2.440; C 0.640 3.019 3.907; C -0.597 2.857 4.772; C -0.802 2.750 1.798; C -0.571 2.758 0.374; C 0.757 3.027 0.147; H 2.352 3.602 1.587; H 1.365 2.232 4.152; H 1.144 3.958 4.160; H -1.086 1.898 4.592; H -1.326 3.643 4.565; H -0.342 2.906 5.831; H -1.757 2.571 2.269; H -1.339 2.670 -0.389; H 1.239 3.135 -0.813; N 1.773 0.263 1.391; H 1.734 1.822 1.462; H 1.730 -0.051 2.353; H 2.719 0.077 1.080"}}, "rates": {"method": "Transition-state theory for this one path, with no tunnelling or recrossing, for a free precursor molecule in 100 Pa of the co-reactant. It's capped where the step or its reverse would outrun the collisions of hard spheres 5 Å across. Where the two bind by over about 90 kJ/mol, most of the precursor can be held as their complex, and reacts more slowly than this. It's the forward rate alone, in the high-pressure limit, so a small molecule at a reactor's pressure can be far slower, and a surface far faster. The rates aren't checked against measurements, and an error of 10 kJ/mol changes one 8-fold at 300 °C. The methods share their entropies, whose error can be tenfold too, and isn't in the spread.", "200 °C": {"log10_of_the_rate_per_s": {"ωB97M-V": -5.1, "PBE0-D3(BJ)": -3.6, "r²SCAN-D4": -2.6, "ωB97M(2)": -5.5}, "spread_across_methods_in_powers_of_ten": 2.9, "in_ωB97M-V": {"set_by": "the saddle", "ΔH_kJ_per_mol": 62, "log10_of_the_prefactor_of_exp(−ΔH/RT)_per_s": 1.8}}, "300 °C": {"log10_of_the_rate_per_s": {"ωB97M-V": -3.8, "PBE0-D3(BJ)": -2.6, "r²SCAN-D4": -1.7, "ωB97M(2)": -4.2}, "spread_across_methods_in_powers_of_ten": 2.4, "in_ωB97M-V": {"set_by": "the saddle", "ΔH_kJ_per_mol": 63, "log10_of_the_prefactor_of_exp(−ΔH/RT)_per_s": 1.9}}, "400 °C": {"log10_of_the_rate_per_s": {"ωB97M-V": -2.9, "PBE0-D3(BJ)": -1.9, "r²SCAN-D4": -1.2, "ωB97M(2)": -3.2}, "spread_across_methods_in_powers_of_ten": 2.1, "in_ωB97M-V": {"set_by": "the saddle", "ΔH_kJ_per_mol": 64, "log10_of_the_prefactor_of_exp(−ΔH/RT)_per_s": 2.1}}}, "species": [{"species": "Y(EtCp)3", "name": "tris(ethylcyclopentadienyl)yttrium", "formula": "C21H27Y", "spin": "singlet", "starts_relaxed": {"by the learned potential": 52, "by DFT, until clearly higher": 2}, "in_PBE0-D3(BJ)": {"bonds_to_the_centre": [{"ligand": "EtCp", "count": 3, "binds": "by 5 of its 5 possible donor atoms", "distances_Å": {"Y–C": [2.646, 2.65, 2.668, 2.693, 2.713]}, "sum_of_those_bonds'_orders": 0.98, "ligand's_intrinsic_charge_e": -0.42}], "angles_degrees": {"EtCp–Y–EtCp": [120]}, "centre's_charge_e": {"intrinsic": 1.24, "Bader": 1.94}, "dipole_moment_D": 0.98, "highest_filled_level_eV": -5.44, "orbital_gap_eV": 4.29, "zero_point_energy_kJ_per_mol": 1104.5, "entropy_at_298_K_J_per_mol_K": 660, "strongest_harmonic_infrared_bands_[cm⁻¹,km/mol]": [[786, 231], [790, 169], [863, 114], [3046, 94], [3127, 129]], "atoms_Å": "Y 0.000 0.000 0.000; C 1.464 -0.799 -2.139; C 2.374 -0.684 -1.071; C 3.215 -1.782 -0.498; C 4.399 -2.132 -1.393; C 2.450 0.691 -0.736; C 1.586 1.406 -1.584; C 0.960 0.478 -2.443; H 1.186 -1.720 -2.629; H 2.609 -2.680 -0.338; H 3.586 -1.482 0.486; H 5.006 -2.927 -0.955; H 4.057 -2.465 -2.374; H 5.037 -1.259 -1.545; H 3.086 1.110 0.030; H 1.427 2.473 -1.581; H 0.248 0.712 -3.222; C -0.563 -2.542 -0.520; C -0.926 -2.388 0.840; C -0.324 -3.116 2.001; C -0.934 -4.501 2.193; C -2.050 -1.540 0.875; C -2.360 -1.147 -0.439; C -1.446 -1.783 -1.308; H 0.246 -3.158 -0.882; H 0.757 -3.216 1.862; H -0.463 -2.530 2.914; H -0.485 -5.016 3.045; H -2.009 -4.428 2.365; H -0.783 -5.116 1.304; H -2.567 -1.228 1.770; H -3.175 -0.501 -0.735; H -1.429 -1.699 -2.384; C 0.564 2.352 1.233; C 0.675 1.366 2.229; C 1.916 1.020 2.991; C 2.120 -0.473 3.201; C -0.624 0.835 2.436; C -1.516 1.492 1.570; C -0.776 2.418 0.806; H 1.383 2.940 0.849; H 2.780 1.441 2.469; H 1.888 1.515 3.968; H 2.197 -1.001 2.246; H 1.290 -0.914 3.754; H 3.036 -0.675 3.759; H -0.888 0.077 3.158; H -2.579 1.316 1.498; H -1.173 3.088 0.057"}}, {"species": "NH3", "name": "ammonia", "formula": "H3N", "smiles": "N", "spin": "singlet"}, {"species": "Y(EtCp)2(NH2)", "name": "amidobis(ethylcyclopentadienyl)yttrium", "formula": "C14H20NY", "spin": "singlet", "starts_relaxed": {"by the learned potential": 40, "by DFT, until clearly higher": 2}, "in_PBE0-D3(BJ)": {"bonds_to_the_centre": [{"ligand": "EtCp", "count": 2, "binds": "by 5 of its 5 possible donor atoms", "distances_Å": {"Y–C": [2.621, 2.626, 2.628, 2.634, 2.662]}, "sum_of_those_bonds'_orders": 0.99, "ligand's_intrinsic_charge_e": -0.43}, {"ligand": "NH2", "count": 1, "distances_Å": {"Y–N": 2.152}, "bond_order": 1.0, "relaxed_force_constant_N_per_m": 228, "ligand's_intrinsic_charge_e": -0.4}], "angles_degrees": {"EtCp–Y–EtCp": [137], "EtCp–Y–N": [111, 112]}, "centre's_charge_e": {"intrinsic": 1.25, "Bader": 1.99}, "dipole_moment_D": 0.52, "highest_filled_level_eV": -6.3, "orbital_gap_eV": 5.28, "zero_point_energy_kJ_per_mol": 799.6, "entropy_at_298_K_J_per_mol_K": 571, "strongest_harmonic_infrared_bands_[cm⁻¹,km/mol]": [[510, 102], [538, 90], [787, 237], [3046, 123], [3125, 118]], "atoms_Å": "Y 0.000 0.000 0.000; C -0.008 2.059 1.632; C 0.911 1.159 2.217; C 2.363 1.410 2.469; C 2.595 2.203 3.751; C 0.175 0.025 2.628; C -1.191 0.238 2.328; C -1.304 1.496 1.713; H 0.237 3.035 1.235; H 2.803 1.950 1.625; H 2.894 0.456 2.534; H 2.101 3.175 3.700; H 2.190 1.672 4.614; H 3.661 2.372 3.923; H 0.589 -0.839 3.131; H -2.000 -0.450 2.526; H -2.218 1.948 1.355; C 1.802 -1.423 -1.296; C 1.023 -0.833 -2.315; C 0.199 -1.553 -3.333; C 1.003 -1.914 -4.578; C 1.247 0.560 -2.252; C 2.168 0.825 -1.213; C 2.512 -0.406 -0.620; H 1.860 -2.484 -1.090; H -0.215 -2.464 -2.891; H -0.654 -0.932 -3.619; H 1.404 -1.018 -5.054; H 0.383 -2.439 -5.308; H 1.847 -2.557 -4.322; H 0.802 1.294 -2.909; H 2.547 1.796 -0.931; H 3.204 -0.545 0.198; N -1.829 -0.846 -0.754; H -2.724 -0.839 -0.281; H -1.977 -1.319 -1.636"}}, {"species": "EtCpH", "name": "1-ethylcyclopentadiene", "formula": "C7H10", "smiles": "CCC1=CC=CC1", "spin": "singlet"}], "run_times": ["search over shapes, conformers and spins, with the learned potential OrbMol-v2, 4 runs (4 to 49 atoms): 11 to 642 s each on 4 vCPUs (AMD EPYC).", "PBE0-D3(BJ) relaxations and vibrations, in the DFT code (49 atoms): 540 s on 32 vCPUs (AMD EPYC).", "single points in four functionals, with PBE0's charges and bond orders, in the DFT code, 2 runs (49 to 53 atoms): 362 to 413 s each on 32 vCPUs (AMD EPYC).", "PBE0-D3(BJ) relaxations and vibrations, in the DFT code (4 atoms): 7 s on 4 vCPUs (AMD EPYC).", "single points in four functionals, with PBE0's charges and bond orders, in the DFT code (4 atoms): 15 s on 4 vCPUs (AMD EPYC).", "PBE0-D3(BJ) relaxations and vibrations, in the DFT code (36 atoms): 701 s on 16 vCPUs (AMD EPYC).", "single points in four functionals, with PBE0's charges and bond orders, in the DFT code (36 atoms): 358 s on 16 vCPUs (AMD EPYC).", "PBE0-D3(BJ) relaxations and vibrations, in the DFT code (17 atoms): 26 s on 8 vCPUs (AMD EPYC).", "single points in four functionals, with PBE0's charges and bond orders, in the DFT code (17 atoms): 40 s on 8 vCPUs (AMD EPYC).", "PBE0 single points without and with spin–orbit coupling, in the DFT code, 3 runs (36 to 53 atoms): 46 to 63 s each on 16 vCPUs (AMD EPYC).", "PBE0 single points without and with spin–orbit coupling, in the DFT code, 2 runs (4 to 17 atoms): 3 to 6 s each on 4 vCPUs (AMD EPYC).", "search for the saddle point, with the learned potential OrbMol-v2 (53 atoms): 4,004 s on 4 vCPUs (AMD EPYC).", "PBE0-D3(BJ) saddle search and vibrations, in the DFT code (53 atoms): 624 s on 32 vCPUs (AMD EPYC)."]}